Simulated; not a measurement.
{"formula": "Ti5MoPt2", "space_group": "I4/mmm", "property": "plasma frequency and Fermi velocity", "method": {"name": "r²SCAN", "program": "The DFT code and BoltzTraP2 26.3.1", "known_error": "In our tests on 28 metals, its plasma frequencies missed the measured ones by 13% in the median and were mostly too high, most of all in the magnets Fe and FeSn, at 1.7 and 2.6 times the measured."}, "notes": ["BoltzTraP2 interpolated the bands from 4606 irreducible k-points. The sums over the Fermi surface are at 300 K, without spin–orbit coupling. The plasma frequency is Drude's, unscreened. All electrons are taken to have one mean free path λ, which isn't calculated. Correlations that make electrons heavier are left out.", "These are the figures of the magnetic order that is given, and can change much with that order.", "The remaining notes are on the crystal's structure and ground state.", "r²SCAN can give a metal moments that are too large, or that the real one lacks, and can choose the wrong order."], "caution": "The crystal's structure or ground state is in some doubt; see the notes after the results.", "structure": {"cell": {"a": 4.515, "c": 12.471}, "sites": [["Ti", "2a", 0, 0, 0], ["Ti", "8g", 0, 0.5, 0.1244], ["Mo", "2b", 0, 0, 0.5], ["Pt", "4e", 0, 0, 0.2459]], "relaxed_in": "r²SCAN", "starting_structure": "a calculated one from the Alexandria database"}, "values": {"plasma_frequency_eV": 3.41, "rms_fermi_velocity_1e5_m_per_s": 3.47, "resistivity_times_mean_free_path_1e-16_ohm_m2": 16.4, "lowest_plasma_frequency_eV": 2.62, "highest_plasma_frequency_eV": 3.75, "resistivity_times_mean_free_path_along_best_axis_1e-16_ohm_m2": 14.4, "resistivity_times_mean_free_path_along_worst_axis_1e-16_ohm_m2": 22.3}, "ground_state": {"method": "r²SCAN", "program": "dft", "energy_above_hull_meV_per_atom": 98, "magnetic_order": "antiferromagnetic"}, "notes_on_the_results": {"notes": ["The plasma frequency is 3.75 eV in the ab plane and 2.62 along c, with a root mean square of 3.41. On their own k-mesh, these sums have 0.59 states per eV and atom at the Fermi level.", "The resistivity times λ is 14.4 × 10⁻¹⁶ Ω m² in the ab plane and 22.3 along c, with a harmonic mean of 16.4.", "The remaining notes are on the crystal's structure and ground state.", "In its magnetic order, a distortion strains the crystal by up to 0.3%, which is averaged out in the structure that is given."]}, "run_times": {"this_property": ["r²SCAN single point with band energies, 22 runs (16 atoms, 400 k-points, spin-polarised): from 32 s (bands at 86 k-points) to 2.6 min (bands at 320 k-points) on 16 vCPUs, summing to 31 min.", "BoltzTraP2, band interpolation and Boltzmann transport, 4 runs (16 atoms, 18 bands): from 5 s (86 irreducible k-points) to 15 s (1,690 irreducible k-points) on 4 vCPUs, summing to 33 s.", "BoltzTraP2, band interpolation and Boltzmann transport (16 atoms, 18 bands, 4,606 irreducible k-points): 2.0 min on 32 vCPUs (AMD EPYC).", "Together these used 9.4 vCPU-hours."]}}